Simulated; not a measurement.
{"formula": "Ba2AsSe3Br", "space_group": "Pnma", "property": "point defect", "of": {"defect": "Ge on As's site"}, "method": {"name": "DD-RSH-CAM supercell at one k-point, with the atoms held where r²SCAN+rVV10 left them after a search in PBEsol, and corrected for its size", "program": "VASP 6.6.1, with our DFT code for the band gap and the permittivities, and pydefect 0.10.1 for the correction", "known_error": "Seventeen donors' levels were 0.19 eV from measured ones on average, but the six deeper than 0.1 eV were 0.4 off and the worst 1.7."}, "notes": ["Charges from +1 to −1 were calculated, in a supercell of 56 atoms whose images lie 12.3 Å apart. There, at one mean-value k-point, away from Γ, VASP relaxed nine defect structures with PBEsol, and then, with r²SCAN+rVV10, the best at each charge that the defect held. A relaxation stops, often at its first step in the second functional, once it is predicted to gain under 4 meV more in the first or 8 meV in the second, and that gain is counted. One that runs out of steps may have up to 50 meV left. The size correction (after Kumagai and Oba) uses a static permittivity of 9 to 25 by axis.", "VASP then ran DD-RSH-CAM on four of the defect's structures and on the perfect cell, with the atoms held. Those are the states that were stable in r²SCAN or might become so, and the hybrid hasn't tested any other charge. The valence-band top is the perfect cell's highest level, moved by r²SCAN's step from its k-point to the true top, and the gap of 3.2 eV is DD-RSH-CAM's by our DFT code. DD-RSH-CAM's share of exact exchange falls from 100% at short range to 19% at long range, which is the inverse of the crystal's electronic permittivity, and is half way between at 0.4 Å.", "Only the nearest neighbours are listed, so longer bonds may be left out.", "The remaining notes are on the crystal's structure and ground state.", "The gap in r²SCAN+rVV10 is typically 20 to 30% too narrow, by our tests."], "caution": "Some of these results are doubtful; see the notes after them.", "values": {"host_band_gap_eV": 3.18, "stable_charges": [1, 0, -1], "transition_levels": [{"charges": "+1/0", "above_valence_band_eV": 0.59, "below_conduction_band_eV": 2.58}, {"charges": "0/-1", "above_valence_band_eV": 1.36, "below_conduction_band_eV": 1.82}]}, "structure": {"cell": {"a": 12.281, "b": 7.091, "c": 9.993}, "sites": [["Ba", "4c", 0.1291, 0.25, 0.1421], ["Ba", "4c", 0.1592, 0.25, 0.6901], ["As", "4c", 0.4117, 0.25, 0.9715], ["Se", "4c", 0.395, 0.25, 0.2089], ["Se", "8d", 0.209, 0.0017, 0.4175], ["Br", "4c", 0.4479, 0.25, 0.6081]], "relaxed_in": "r²SCAN+rVV10", "starting_structure": "a calculated one from the Open Quantum Materials Database"}, "ground_state": {"method": "r²SCAN+rVV10", "program": "our DFT code", "energy_above_hull_meV_per_atom": 0, "magnetic_order": "none"}, "notes_on_the_results": {"notes": ["As the Fermi level rises through the gap, the defect's charge goes from +1 to 0, then −1. (+1/0) lies 0.59 eV above the valence-band top and 2.58 eV below the conduction-band bottom. (0/−1) lies 1.36 eV above the valence-band top and 1.82 eV below the conduction-band bottom.", "Counting from the valence-band top, the study from r²SCAN+rVV10's energies, in HSE06's gap of 2.6 eV, has (+1/0) unsettled at 0.12 eV; (0/−1) at 1.01 eV. That puts (0/−1) 1.58 eV below HSE06's conduction-band bottom. That study's energy at a charge of 0 isn't plain r²SCAN's, whose self-interaction tends to spread a carrier. The trapped hole's energy is taken from its orbital, as calculated in the same structure without that carrier.", "At a charge of −1, it has 3 Se at 2.47 Å, where As had 3 Se at 2.38 Å. At a charge of 0, with one unpaired electron and 88% of the atoms' spin on one Ge and three Se, it has 3 Se at 2.36 Å, where As had 3 Se at 2.38 Å. At a charge of +1, it has 3 Se at 2.36 to 2.65 Å, where As had 3 Se at 2.38 Å, and lies 0.8 Å off the site, and two Se have formed a bond of 2.42 Å.", "At a charge of 0, DD-RSH-CAM leaves a force of 0.7 eV/Å, net of any in the perfect cell, on an atom, so that state might gain up to some tenths of an eV by relaxing. With self-interaction taken out, the study in r²SCAN traps a hole 1.01 eV from the valence-band top, at a charge of 0. Methods can differ by half an eV or more on such a carrier, even on one structure."]}, "run_times": {"this_property": ["Our DFT code, r²SCAN DFPT permittivity and Born charges with their ground state (28 atoms, 24 k-points, 72-point k-mesh for the density and further k-points of its own for the field's response): 7.6 min on 16 vCPUs (Intel Xeon).", "Our DFT code, RPA@r²SCAN dielectric matrix at one q-point with its ground state (28 atoms, 2 k-points, 3,630 empty bands, 100 eV screening cutoff): 11 min on 16 vCPUs (Intel Xeon).", "Our DFT code, DD-RSH-CAM single point (28 atoms, 12 k-points): 4.9 min on 32 vCPUs (Intel Xeon).", "Our DFT code, DD-RSH-CAM's screened stand-in single point with band energies (28 atoms, 12 k-points, bands at 3 k-points): 5.9 min on 32 vCPUs (Intel Xeon).", "Our DFT code, r²SCAN single point (28 atoms, 12 k-points): 19 s on 4 vCPUs (Intel Xeon).", "Our DFT code, r²SCAN single point (28 atoms, 54 k-points): 11 s on 16 vCPUs (AMD EPYC).", "Our DFT code, r²SCAN single point with band energies, 3 runs (28 atoms): from 14 s (24 k-points, bands at 4 k-points) to 52 s (12 k-points, bands at 49 k-points) on 16 vCPUs (Intel Xeon), summing to 99 s.", "Our DFT code, HSE06 single point with band energies (28 atoms, 12 k-points, bands at 3 k-points): 6.1 min on 32 vCPUs (Intel Xeon).", "Our DFT code, r²SCAN DFPT Γ-point phonons, permittivity and Born charges with their ground state (28 atoms, 24 k-points, 72-point k-mesh for the density and further k-points of its own for the field's response): 9.6 min on 16 vCPUs (Intel Xeon).", "Our DFT code, r²SCAN DFPT Γ-point phonons with their ground state (28 atoms, 72 k-points): 7.7 min on 16 vCPUs (Intel Xeon).", "pydefect, finite-size charge corrections, 18 runs: 2 to 4 s each on 4 vCPUs, summing to 42 s.", "Its runs, timed or not, include those on the perfect crystal, and the semilocal search for the defect's structures."]}}